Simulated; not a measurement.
{"formula": "C28H28Br2Cd2N4O10", "space_group": "P-1", "property": "one free layer's structure and bands, and the energy to peel it off the crystal", "method": {"name": "r²SCAN+rVV10, with HSE06 for the gap that is marked so", "program": "dft", "known_error": "In our tests its exfoliation energies lay within the wide scatter of measurements for three crystals and 35% under the one measurement for a fourth, the gaps of 11 monolayers were on average a fifth narrower than tunnelling spectra give on a substrate (which itself narrows them), and the ionisation energies of three dichalcogenides were within 0.15 eV of the usual values on a substrate, so that with the narrow gaps their affinities came out 0.4 to 0.6 eV too large, while wide-gap BN's ionisation energy was 1.5 eV too small. Those tests were all without HSE06."}, "notes": ["Energies are for each Å² that the layer has in the crystal.", "The layers touch through hydrogen atoms and may be held by hydrogen bonds, which hold none of the crystals in our tests.", "Here k is in the reciprocal vectors of the layer's cell.", "The layer's values leave out spin–orbit coupling.", "The shortest contact between the crystal's layers is H–O.", "The layer was relaxed with about 14 Å of vacuum between its images, keeping its symmetry, and wasn't tested for distortions or unstable vibrations. Its cell is converged to about 0.3% by its stress, with any steps made between relaxations in fixed cells.", "The space group and the ground state are the bulk crystal's, as are the sizes of the errors in the later notes, though their warnings about the method hold for the layer too.", "The remaining notes are on the crystal's structure and ground state.", "The gap in r²SCAN+rVV10 is typically 20 to 30% too narrow, by our tests."], "caution": "Some of these results are doubtful; see the notes after them.", "structure": {"free_layer": {"layer_group_in_its_standard_setting": "p-1", "cell": {"a": 9.776, "b": 11.818, "gamma": 89.7}, "columns": ["element", "x", "y", "height_Å"], "atoms": [["N", 0.391, 0.1327, -1.908], ["N", 0.3394, 0.312, -1.675], ["N", 0.6606, 0.688, 1.675], ["N", 0.609, 0.8673, 1.908], ["H", 0.2472, 0.5799, -3.53], ["H", 0.3875, 0.6312, -3.073], ["H", 0.4218, 0.9712, -2.663], ["H", 0.6477, 0.2241, -2.434], ["H", 0.5716, 0.0432, -2.177], ["H", 0.1871, 0.0677, -2.093], ["H", 0.6659, 0.8666, -1.923], ["H", 0.1221, 0.2955, -1.804], ["H", 0.6017, 0.3571, -1.762], ["H", 0.836, 0.5366, -1.269], ["H", 0.0956, 0.8265, -1.105], ["H", 0.6348, 0.2427, -0.689], ["H", 0.495, 0.882, -0.644], ["H", 0.3514, 0.9639, -0.224], ["H", 0.6486, 0.0361, 0.224], ["H", 0.505, 0.1181, 0.644], ["H", 0.3652, 0.7573, 0.689], ["H", 0.9044, 0.1735, 1.105], ["H", 0.1639, 0.4634, 1.269], ["H", 0.3983, 0.6429, 1.762], ["H", 0.8779, 0.7045, 1.804], ["H", 0.3341, 0.1334, 1.923], ["H", 0.8129, 0.9323, 2.093], ["H", 0.4284, 0.9568, 2.177], ["H", 0.3523, 0.7759, 2.434], ["H", 0.5782, 0.0288, 2.663], ["H", 0.6125, 0.3688, 3.073], ["H", 0.7528, 0.4201, 3.53], ["Cd", 0.3446, 0.4931, -1.084], ["Cd", 0.6554, 0.5069, 1.084], ["C", 0.2504, 0.1411, -1.962], ["C", 0.4658, 0.0259, -1.897], ["C", 0.2196, 0.2528, -1.819], ["C", 0.4421, 0.238, -1.731], ["C", 0.7529, 0.814, -1.68], ["C", 0.5892, 0.2661, -1.647], ["C", 0.5914, 0.6537, -1.632], ["C", 0.7346, 0.6977, -1.539], ["C", 0.8817, 0.8591, -1.511], ["C", 0.8471, 0.6277, -1.319], ["C", 0.9947, 0.7914, -1.245], ["C", 0.977, 0.6744, -1.185], ["C", 0.0997, 0.5992, -1.033], ["C", 0.4588, 0.969, -0.531], ["C", 0.5412, 0.031, 0.531], ["C", 0.9003, 0.4008, 1.033], ["C", 0.023, 0.3256, 1.185], ["C", 0.0053, 0.2086, 1.245], ["C", 0.1529, 0.3723, 1.319], ["C", 0.1183, 0.1409, 1.511], ["C", 0.2654, 0.3023, 1.539], ["C", 0.4086, 0.3463, 1.632], ["C", 0.4108, 0.7339, 1.647], ["C", 0.2471, 0.186, 1.68], ["C", 0.5579, 0.762, 1.731], ["C", 0.7804, 0.7472, 1.819], ["C", 0.5342, 0.9741, 1.897], ["C", 0.7496, 0.8589, 1.962], ["O", 0.3405, 0.5606, -3.32], ["O", 0.5042, 0.7118, -2.223], ["O", 0.093, 0.4989, -1.436], ["O", 0.5671, 0.5578, -1.066], ["O", 0.2083, 0.6421, -0.554], ["O", 0.7917, 0.3579, 0.554], ["O", 0.4329, 0.4422, 1.066], ["O", 0.907, 0.5011, 1.436], ["O", 0.4958, 0.2882, 2.223], ["O", 0.6595, 0.4394, 3.32], ["Br", 0.9009, 0.0191, -1.655], ["Br", 0.0991, 0.9809, 1.655]], "relaxed_in": "r²SCAN+rVV10"}, "bulk_crystal": {"cell": {"a": 8.27, "b": 10.043, "c": 11.016, "alpha": 72.86, "beta": 75.38, "gamma": 65.91}, "sites": [["N", "2i", 0.028, 0.4171, 0.2486], ["N", "2i", 0.1865, 0.461, 0.059], ["H", "2i", 0.0573, 0.2912, 0.759], ["H", "2i", 0.0428, 0.2008, 0.2438], ["H", "2i", 0.0797, 0.7414, 0.092], ["H", "2i", 0.1742, 0.6534, 0.2354], ["H", "2i", 0.1617, 0.0698, 0.5445], ["H", "2i", 0.244, 0.2559, 0.0043], ["H", "2i", 0.2183, 0.6522, 0.9349], ["H", "2i", 0.2575, 0.5059, 0.8618], ["H", "2i", 0.5018, 0.3934, 0.641], ["H", "2i", 0.4483, 0.5566, 0.6387], ["H", "2i", 0.4588, 0.4763, 0.147], ["H", "2i", 0.4632, 0.6441, 0.0413], ["H", "2i", 0.4648, 0.756, 0.7321], ["H", "2i", 0.4938, 0.8381, 0.2482], ["Cd", "2i", 0.1474, 0.5723, 0.5562], ["C", "2i", 0.0718, 0.6626, 0.1837], ["C", "2i", 0.0807, 0.2959, 0.1941], ["C", "2i", 0.0941, 0.5157, 0.165], ["C", "2i", 0.1792, 0.3218, 0.0765], ["C", "2i", 0.2675, 0.3088, 0.4639], ["C", "2i", 0.2472, 0.8192, 0.462], ["C", "2i", 0.2655, 0.0614, 0.4615], ["C", "2i", 0.2797, 0.5315, 0.944], ["C", "2i", 0.3239, 0.9396, 0.4048], ["C", "2i", 0.3392, 0.172, 0.4108], ["C", "2i", 0.4534, 0.93, 0.295], ["C", "2i", 0.4753, 0.1595, 0.3051], ["C", "2i", 0.4723, 0.96, 0.7522], ["C", "2i", 0.4791, 0.4776, 0.9473], ["O", "2i", 0.1174, 0.3385, 0.5374], ["O", "2i", 0.1558, 0.8147, 0.5713], ["O", "2i", 0.2809, 0.7226, 0.3963], ["O", "2i", 0.3547, 0.3942, 0.4334], ["O", "2i", 0.396, 0.4795, 0.6626], ["Br", "2i", 0.2987, 0.9695, 0.9041]], "relaxed_in": "r²SCAN+rVV10", "starting_structure": "a measured one from the Crystallography Open Database"}}, "values": {"exfoliation_energy_meV_per_Å2": null, "exfoliation_energy_without_relaxing_the_layer_meV_per_Å2": 22.9, "layer_band_gap_eV": null, "layer_spacing_in_the_crystal_Å": 6.55, "shortest_contact_between_layers_Å": 1.72}, "ground_state": {"method": "r²SCAN+rVV10", "program": "dft", "energy_above_hull_meV_per_atom": 191, "magnetic_order": "none"}, "notes_on_the_results": {"notes": ["As the free layer relaxes it breaks or forms bonds (Cd–O goes from 2.39 to 3.23 Å), so it's no longer the crystal's layer. So the relaxed layer's figures are unreliable, and none is given as a value. Its structure is given as its runs left it.", "The layer changes its shape when it's freed, with atoms moving by up to 1.4 Å.", "Where the edges lie is less sure than the gap, since other valleys may come close.", "In HSE06, by the DFT code, at the same positions and without spin–orbit coupling, the layer's gap is 4.41 eV, direct or nearly so. The crystal's gap in HSE06 is 3.91 eV."]}, "run_times": {"this_property": ["r²SCAN+rVV10 single point, 14 runs (74 atoms): from 16 s to 38 s (both of those: 30 k-points) on 16 vCPUs, summing to 6.0 min.", "r²SCAN+rVV10 relaxation in a fixed cell, 9 runs (74 atoms): from 66 s (6 k-points, cell with vacuum, 10 steps) to 2.8 min (6 k-points, cell with vacuum, 22 steps) on 16 vCPUs (AMD EPYC), summing to 16 min.", "r²SCAN+rVV10 single point with band energies, 3 runs (74 atoms, 6 k-points, cell with vacuum): from 74 s (bands at 30 k-points) to 2.0 min (bands at 46 k-points) on 16 vCPUs (AMD EPYC), summing to 4.5 min.", "HSE06 single point with band energies, 2 runs (74 atoms, bands at 2 k-points): 40 s (8 k-points) and 95 s (4 k-points, cell with vacuum) on 32 vCPUs (AMD EPYC).", "Together these used 8.3 vCPU-hours."]}}